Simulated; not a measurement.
{"formula": "ZnMnO(PO4)", "space_group": "C2/c", "property": "phonon spectrum", "method": {"name": "harmonic phonons by finite displacements in r²SCAN+U", "program": "The DFT code for the forces and phonopy 4.13 for the dynamical matrices, with our own scripts for the force constants, their interpolation and the sums", "known_error": "In our tests of r²SCAN on magnetic insulators, mostly with a U, the highest optical frequency at Γ, without any longitudinal shift, was typically 1% from the measured one and at worst 35% (17 crystals), and the entropy, which lacks the spins' part, up to 22% too low (4). Those tests had phonopy's usual interpolation, and not this one, which hasn't been tested against measurement. It's least sure for the softest sound waves, which it can make too stiff or too soft, and so for the displacements, above all in layers, chains or molecules."}, "notes": ["The force constants are from frozen waves at 6 distinct wavevectors, on a superlattice that is at least 10 Å across. One further wave was calculated apart, and the interpolation doesn't use it.", "The LO–TO splitting is from Born charges and ε∞ found by perturbation theory with PBEsol+U, on the crystal as relaxed in PBEsol+U, with a U of 3.9 eV on Mn, so the longitudinal modes and the highest frequency are less sure than the rest.", "The optical frequencies at Γ are without the shift of the longitudinal modes.", "The sums over the modes are given whether or not the crystal survives to each temperature, and leave out anharmonicity, thermal expansion and the spins' part.", "An instability between the calculated wavevectors could be missed, as could a weak one to a uniform strain.", "The Debye temperature is that of a Debye spectrum with the same mean frequency, and can lie far from the usual one, which rests on the sound waves.", "Wavevectors q are in the reciprocal axes of the conventional cell. After ≡ comes the shortest equivalent one.", "The remaining notes are on the crystal's structure and ground state.", "In our tests on oxides, the gap in r²SCAN with a U missed measured ones by 0.5 eV on average, and was about as often too wide as too narrow.", "r²SCAN+U can choose the wrong magnetic order, or give one to a crystal that really has none."], "caution": "Some of these results are doubtful; see the notes after them.", "values": {"has_imaginary_modes": false, "highest_frequency_cm-1": 1127, "optical_frequencies_at_gamma_cm-1": [21, 81, 86, 92, 110, 141, 145, 167, 191, 200, 203, 214, 235, 244, 253, 263, 296, 299, 304, 304, 317, 348, 359, 389, 440, 471, 521, 521, 537, 546, 553, 592, 637, 657, 658, 672, 718, 916, 923, 964, 966, 1009, 1042, 1056, 1074], "highest_longitudinal_frequency_at_gamma_cm-1": 1124, "frequencies_at_zone_boundary_cm-1": {"q = (1, 0, 0) ≡ (0, 1, 0)": [40, 76, 79, 89, 103, 116, 131, 135, 164, 168, 176, 182, 199, 207, 210, 223, 226, 258, 282, 291, 296, 301, 318, 333, 339, 368, 381, 429, 484, 515, 517, 524, 552, 556, 606, 639, 662, 674, 681, 717, 916, 930, 957, 966, 1055, 1067, 1072, 1092], "q = (0, 0, 1/2)": [58, 58, 87, 87, 102, 102, 114, 114, 137, 137, 170, 170, 206, 206, 222, 222, 238, 238, 277, 277, 315, 315, 335, 335, 360, 360, 384, 384, 501, 501, 539, 539, 544, 544, 609, 609, 657, 657, 739, 739, 930, 930, 966, 966, 1022, 1022, 1101, 1101], "q = (1/2, 1/2, 0)": [58, 70, 71, 89, 100, 103, 120, 131, 149, 172, 177, 184, 185, 207, 220, 225, 239, 246, 247, 254, 301, 302, 332, 349, 349, 384, 386, 438, 490, 506, 521, 538, 540, 557, 590, 650, 657, 672, 676, 729, 917, 952, 959, 969, 1030, 1052, 1061, 1108], "q = (1/2, 1/2, 1/2)": [67, 69, 79, 90, 103, 119, 131, 137, 157, 158, 165, 191, 191, 198, 215, 229, 241, 252, 264, 291, 292, 301, 341, 344, 360, 369, 376, 380, 493, 509, 521, 545, 546, 548, 609, 612, 659, 665, 722, 735, 925, 933, 961, 967, 1030, 1036, 1064, 1127], "q = (1, 0, 1/2)": [75, 75, 92, 92, 128, 128, 150, 150, 160, 160, 172, 172, 210, 210, 217, 217, 241, 241, 277, 277, 300, 300, 351, 351, 356, 356, 375, 375, 505, 505, 530, 530, 550, 550, 608, 608, 663, 663, 722, 722, 927, 927, 962, 962, 1066, 1066, 1072, 1072]}, "dispersion_cm-1": {"(ζ, 0, 0)": {"ζ = 0": [0, 0, 0, 21, 85, 92, 106, 110, 141, 145, 167, 191, 200, 203, 216, 235, 244, 256, 263, 299, 304, 304, 317, 339, 348, 359, 429, 440, 471, 521, 522, 542, 546, 553, 592, 637, 657, 658, 672, 718, 917, 964, 966, 1009, 1019, 1042, 1057, 1074], "ζ = 1/2*": [57, 62, 82, 87, 90, 98, 111, 127, 151, 174, 186, 198, 206, 211, 211, 223, 235, 240, 257, 259, 291, 301, 335, 349, 355, 382, 386, 427, 479, 513, 523, 536, 542, 557, 597, 642, 657, 670, 675, 729, 918, 959, 960, 972, 1040, 1056, 1064, 1082], "ζ = 1": [40, 76, 79, 89, 103, 116, 131, 135, 164, 168, 176, 182, 199, 207, 210, 223, 226, 258, 282, 291, 296, 301, 318, 333, 339, 368, 381, 429, 484, 515, 517, 524, 552, 556, 606, 639, 662, 674, 681, 717, 916, 930, 957, 966, 1055, 1067, 1072, 1092]}, "(0, ζ, 0)": {"ζ = 0": [0, 0, 0, 21, 81, 86, 92, 110, 141, 147, 167, 191, 200, 203, 214, 244, 249, 253, 273, 296, 299, 304, 317, 335, 348, 361, 389, 444, 471, 521, 521, 537, 546, 553, 592, 644, 658, 672, 703, 718, 917, 923, 966, 966, 1009, 1056, 1074, 1123], "ζ = 1/2*": [30, 64, 65, 89, 101, 106, 139, 140, 149, 159, 165, 182, 190, 196, 207, 222, 229, 261, 262, 295, 299, 301, 326, 338, 343, 360, 385, 446, 487, 510, 520, 524, 550, 557, 594, 640, 660, 675, 695, 717, 917, 929, 960, 969, 1031, 1059, 1070, 1114], "ζ = 1": [40, 76, 79, 89, 103, 116, 131, 135, 164, 168, 176, 182, 199, 207, 210, 223, 226, 258, 282, 291, 296, 301, 318, 333, 339, 368, 381, 429, 484, 515, 517, 524, 552, 556, 606, 639, 662, 674, 681, 717, 916, 930, 957, 966, 1055, 1067, 1072, 1092]}, "(0, 0, ζ)": {"ζ = 0": [0, 0, 0, 21, 82, 92, 110, 110, 141, 145, 167, 196, 200, 203, 221, 235, 245, 263, 270, 299, 304, 304, 314, 317, 348, 359, 394, 440, 471, 521, 523, 537, 546, 553, 592, 637, 657, 658, 718, 748, 917, 942, 964, 966, 1009, 1042, 1074, 1113], "ζ = 1/4*": [33, 51, 55, 77, 86, 96, 113, 123, 135, 135, 172, 180, 194, 206, 224, 237, 243, 253, 271, 278, 304, 311, 320, 339, 354, 356, 388, 418, 482, 515, 528, 538, 544, 552, 596, 627, 657, 657, 726, 746, 920, 939, 965, 966, 1013, 1034, 1085, 1110], "ζ = 1/2": [58, 58, 87, 87, 102, 102, 114, 114, 137, 137, 170, 170, 206, 206, 222, 222, 238, 238, 277, 277, 315, 315, 335, 335, 360, 360, 384, 384, 501, 501, 539, 539, 544, 544, 609, 609, 657, 657, 739, 739, 930, 930, 966, 966, 1022, 1022, 1101, 1101]}}, "density_of_states": {"bin_width_cm-1": 100, "percent_of_modes": [10, 17, 17, 13, 3, 12, 8, 3, 0, 8, 7, 1]}, "mean_frequency_cm-1": 443, "mean_frequency_by_element_cm-1": {"Zn": 158, "Mn": 280, "P": 630, "O": 496}, "debye_temperature_of_the_mean_frequency_K": 851, "widest_gap_cm-1": 150, "branch_groups": [{"branches": 28, "range_cm-1": [0, 446], "kinetic_energy_percent": {"O": 52, "Zn": 21, "Mn": 20}}, {"branches": 6, "range_cm-1": [471, 558], "kinetic_energy_percent": {"O": 80, "P": 17}}, {"branches": 6, "range_cm-1": [590, 766], "kinetic_energy_percent": {"O": 83}}, {"branches": 8, "range_cm-1": [916, 1127], "kinetic_energy_percent": {"O": 70, "P": 30}}], "zero_point_energy_meV_per_atom": 82.5, "vibrational_free_energy_meV_per_atom": {"50 K": 82, "100 K": 81, "200 K": 72, "298 K": 56, "600 K": -25, "1000 K": -184}, "vibrational_entropy_J_per_K_mol_atoms": {"50 K": 1.5, "100 K": 5.0, "200 K": 12.2, "298 K": 18.3, "600 K": 32.2, "1000 K": 43.9}, "isochoric_heat_capacity_J_per_K_mol_atoms": {"50 K": 3.0, "100 K": 7.5, "200 K": 13.5, "298 K": 17.2, "600 K": 22.0, "1000 K": 23.8}, "isochoric_specific_heat_at_298_K_J_per_g_K": 0.593, "mean_on_site_force_constant_N_per_m": {"Zn": 163, "Mn": 326, "P": 958, "O": 316}, "rms_displacement_along_one_axis_at_298_K_Å": null, "rms_displacement_along_one_axis_at_0_K_Å": null, "rms_displacement_by_axis_at_298_K_Å": null}, "structure": {"cell": {"a": 7.172, "b": 8.32, "c": 6.834, "beta": 117.61}, "sites": [["Zn", "4e", 0, 0.3109, 0.25], ["Mn", "4a", 0, 0, 0], ["P", "4e", 0, 0.6339, 0.25], ["O", "4e", 0, 0.0851, 0.25], ["O", "8f", 0.0171, 0.2617, 0.5751], ["O", "8f", 0.1847, 0.4898, 0.8542]], "relaxed_in": "r²SCAN+U (U = 1.7 eV on Mn)", "starting_structure": "a calculated one from the Materials Project"}, "ground_state": {"method": "r²SCAN+U", "program": "dft", "energy_above_hull_meV_per_atom": 25, "magnetic_order": "antiferromagnetic"}, "notes_on_the_results": {"notes": ["For the interpolation, each force constant, apart from the dipoles' part, which is summed by Ewald's method, is shared among its pair's periodic images, with weights that fall as the seventh power of their distance, and the shares are then adjusted to meet Born and Huang's conditions of rotational invariance and zero stress. That leaves the modes at the superlattice's own wavevectors as they were calculated.", "Calculated apart, the lowest mode is 19 cm⁻¹ at q = (0, 1/3, 0), where the interpolation gives 20.", "No mode is imaginary at the wavevectors that were calculated. Between them the interpolation dips to 6i cm⁻¹ in a few modes, which is probably its own error.", "The zone's boundary is listed only where a wave doubles the cell. The softest mode there has 61% of its kinetic energy on Zn, 19% on O and 14% on Mn, and moves the atoms mostly along a. Zn moves furthest.", "The displacements are unsettled and may be far off, and the sums at 50 to 200 K are less sure than the rest, since they rest on the longest waves, which the interpolation makes too soft.", "The forces are those of its calculated antiferromagnetic order at 0 K.", "The dispersion's lines are in the reciprocal axes of the conventional cell, and run from Γ up to the wave that doubles the primitive cell. A point with * is interpolated, which is least sure for the lowest branches, and can make a real mode imaginary, or an imaginary one real. At ζ = 0 the longitudinal modes have their shift for that direction. Here the interpolation may well make the lowest modes too soft."]}, "run_times": {"this_property": ["r²SCAN+U single point, 136 runs (spin-polarised): from 23 s (32 atoms, 72 k-points) to 3.2 min (96 atoms, 24 k-points) on 16 vCPUs (AMD EPYC), summing to 2.7 h.", "PBEsol+U single point, 2 runs (32 atoms, 32 k-points, spin-polarised): 24 to 25 s each on 4 vCPUs (AMD EPYC).", "PBEsol+U single point, 2 runs (32 atoms, spin-polarised): 18 s (120 k-points) and 21 s (128 k-points) on 16 vCPUs (AMD EPYC).", "PBEsol+U search for the lowest filling of the orbitals (32 atoms, 8 k-points, spin-polarised, light settings): 12 s on 4 vCPUs (AMD EPYC).", "PBEsol+U relaxation (32 atoms, 60 k-points, spin-polarised, 7 steps): 31 s on 16 vCPUs (AMD EPYC).", "PBEsol+U single point with band energies, 2 runs (32 atoms, 120 k-points, spin-polarised): 27 s (bands at 39 k-points) and 51 s (bands at 145 k-points) on 16 vCPUs (AMD EPYC).", "PBEsol+U DFPT permittivity and Born charges with their ground state (32 atoms, 72 k-points, further k-points of its own for the field's response, spin-polarised): 2.4 min on 16 vCPUs (AMD EPYC).", "phonopy, phonon spectrum and thermal properties from given force constants (16 atoms): 4 s on 4 vCPUs (AMD EPYC).", "phonopy, phonon spectrum and thermal properties from given force constants (16 atoms): 50 s on 1 vCPU (Intel Xeon).", "phonopy, phonon density of states from given force constants (16 atoms): 17 s on 1 vCPU (Intel Xeon).", "phonopy, phonon dispersion from given force constants (16 atoms): 1 s on 1 vCPU (Intel Xeon).", "Together these used 45 vCPU-hours."]}}